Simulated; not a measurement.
{"material": "amorphous SiO₂/largely crystalline HfO₂ with an oxide layer of 50% Gd and 50% Ti", "family": "dipole layers between amorphous silica and largely crystalline hafnia", "design": {"dopant": "Gd", "codopant": "Ti", "share": 50}, "added_cations_1e14_per_cm2": {"Gd": 3.63, "Ti": 3.63}, "method": "Learned potentials made this structure. NEP89 quenched the two films, and PET-MAD relaxed them, and then, with every mass set to 25 u, melted the middle of the stack at 5000 K, held it at 3200 K for 4.5 ps, cooled it to 1400 K in 9 ps and then to 100 K, and relaxed it. r²SCAN in VASP at 420 eV (PAW, Γ point, dipole correction) then relaxed it for up to 12 steps, towards 0.12 eV/Å. Atoms tagged 0 stayed where the potentials put them, and those tagged 2 moved as one body. A threshold shift is the vacuum step of a blank, which is the same stack with a layer of HfO₂, less this stack's. The learned potential is poor for open 4f shells, so it melted Y in place of Gd, and only the DFT relaxation tells the two apart. There Gd is trivalent, with its 4f electrons held in the core, so their levels are left out of the gap. Our DFT code has no PAW file of Eu, Gd or Yb with 4f in the core, so VASP calculated these cells. The undoped ones are our DFT code's.", "check_against_measurements": "This method missed its check: for six elements, differences between mean shifts were 0.32 V off, where 0.25 was allowed and predicting no change gives 0.44. That supports a large change's direction, and not its size. The other quantities are unchecked. Measured with Gd alone, in other stacks: about −0.35 V from a cap of unknown dose, though +0.11 V without the gate's silicon overlayer (Caraveo-Frescas et al., Applied Physics Letters, 2012). Measured with Ti alone, in other stacks: about +0.25 V for 1 nm of its oxide (Maeng et al., Applied Physics Letters 96, 082905, 2010).", "limits": "There is no silicon channel, gate metal or fixed charge, and the layer was put at the interface by hand. The potentials have no explicit long-range electrostatics. PET-MAD's energies favour large dipoles more than r²SCAN's do, so it probably exaggerates differences between layers. The slab's free faces can set its gap. The melt's height is fixed by an assumed volume for each oxide, which the added thickness mostly repeats.", "note": "This is one small glass. Its step scatters from glass to glass by 0.6 to 1.2 V, depending on the layer, so only the mean of many is a prediction. A state's shares are of its weight inside VASP's PAW spheres, and another division would give other shares.", "zero_of_the_shifts": "The blank only adds HfO₂ to HfO₂, which should shift nothing, yet its vacuum step lies 0.26 ± 0.05 V from that of the stack with no layer, for an unknown cause. So the zero of these shifts is unsure by about that much, and those from the blank were mostly more negative than the measured ones.", "threshold_shift_of_all_cells_V": {"mean": -0.309, "standard_error": 0.072, "cells": 126, "mean_from_the_stack_with_no_layer": -0.04}, "r2SCAN": {"vacuum_step_hafnia_less_silica_eV": -0.773, "slab_gap_eV": 2.764, "highest_filled_state_shares": {"O": 0.95, "Si": 0.0, "Hf": 0.0, "Gd": 0.04, "Ti": 0.0}, "lowest_empty_state_shares": {"O": 0.1, "Si": 0.0, "Hf": 0.02, "Gd": 0.03, "Ti": 0.85}, "threshold_shift_V": -1.049, "largest_force_left_eV_per_angstrom": 0.118, "dopants": {"Gd": {"effective_coordination_number": 5.18, "oxygen_bond_angstrom": 2.298, "share_of_its_oxygens_on_Si": 0.71, "share_of_its_oxygens_on_Hf": 0.18}, "Ti": {"effective_coordination_number": 4.63, "oxygen_bond_angstrom": 1.9, "share_of_its_oxygens_on_Si": 0.31, "share_of_its_oxygens_on_Hf": 0.5}}, "Si_O_Si_bridges": 40, "oxygens_on_one_Si": 15, "O_O_bonds": 0}, "structure_from_the_learned_potentials": {"cell_angstrom": [10.5, 10.5, 29.0], "elements": "O O Si O O O O O O Si Si Si Si O O Si O Si O O O Si Si O O Si O O Si O O O O Si O Si Si O O Si O O O O O O O O Si O O O Si O O O O Si Si Si Si O Si Si O O O O O Si O O Hf O O Hf O Hf Hf O O O Hf Hf O O Hf O Hf O Hf O O O Hf O Hf O O O O O Hf O O O O O O O O O O O O O O O O Hf O O Hf Hf O O O Hf O O Hf Hf O O O Hf O O Hf Hf O Hf Hf Hf O O Gd Ti O O O Ti O O Gd Gd O O O O O O Ti Ti Gd O", "tags": "1100100101001000111011101110101010011110011010010110010101100001001110102121212121212111222222121111122122221112111121111112112222112222122121221111111111111111111111", "positions_angstrom": [[1.205, 4.758, 11.5], [4.614, 8.448, 9.943], [0.344, 5.976, 6.173], [9.718, 9.804, 5.361], [3.161, 4.536, 9.646], [4.152, 6.838, 7.86], [7.251, 0.693, 5.246], [9.387, 3.886, 10.627], [0.529, 8.757, 7.48], [6.988, 0.255, 11.241], [0.458, 9.596, 8.852], [3.5, 6.407, 6.432], [7.729, 6.914, 12.598], [6.832, 5.11, 6.723], [0.654, 3.058, 7.904], [5.507, 4.121, 6.591], [6.976, 0.006, 9.656], [8.98, 9.693, 13.098], [7.953, 5.612, 9.093], [6.113, 8.684, 7.865], [2.273, 6.845, 10.467], [4.082, 3.262, 9.292], [8.242, 5.011, 10.556], [4.323, 5.068, 5.976], [0.97, 1.23, 14.554], [1.445, 10.492, 13.641], [7.825, 5.753, 13.724], [5.189, 3.599, 8.099], [1.327, 2.062, 8.985], [5.562, 2.706, 5.719], [8.583, 8.116, 13.3], [8.28, 10.356, 7.449], [6.937, 1.789, 11.674], [6.818, 10.139, 8.132], [4.544, 0.043, 5.329], [2.654, 5.382, 10.958], [2.725, 3.844, 16.237], [5.767, 9.886, 11.845], [0.397, 9.005, 10.248], [5.759, 1.071, 5.882], [3.595, 9.379, 7.48], [6.337, 7.348, 11.915], [6.86, 4.395, 11.058], [9.48, 6.137, 7.102], [3.632, 5.278, 12.222], [8.721, 3.647, 7.453], [3.735, 7.748, 5.47], [0.103, 9.669, 13.104], [0.486, 8.895, 5.846], [0.893, 2.307, 10.531], [1.248, 4.089, 15.408], [1.92, 6.02, 6.65], [4.563, 8.34, 8.284], [10.39, 3.238, 13.031], [1.916, 9.595, 5.401], [8.732, 6.293, 11.455], [0.292, 7.362, 5.276], [5.122, 8.424, 11.537], [6.038, 3.156, 11.72], [8.717, 0.44, 5.977], [3.476, 9.358, 5.851], [0.119, 4.393, 5.694], [10.071, 3.192, 6.688], [0.231, 3.486, 11.454], [9.642, 1.796, 5.976], [0.574, 0.648, 8.476], [3.961, 8.043, 12.57], [2.953, 2.107, 8.842], [4.835, 2.816, 10.656], [8.234, 5.179, 7.59], [8.433, 10.154, 11.662], [5.866, 0.78, 7.479], [6.602, 5.876, 22.228], [8.125, 7.984, 17.959], [4.853, 6.99, 21.937], [6.287, 7.447, 17.164], [6.601, 4.503, 23.7], [4.776, 4.569, 19.585], [1.355, 3.212, 23.328], [6.402, 8.324, 19.711], [3.104, 4.504, 23.699], [6.583, 0.373, 20.053], [8.354, 8.463, 23.324], [3.255, 1.779, 18.542], [1.356, 9.718, 21.741], [2.977, 8.364, 19.633], [8.463, 4.5, 19.6], [9.017, 3.898, 15.174], [3.102, 5.876, 22.225], [3.103, 9.753, 23.7], [10.103, 0.63, 22.224], [10.103, 4.506, 23.701], [3.104, 2.062, 23.754], [6.604, 7.312, 23.753], [1.306, 9.534, 19.528], [1.355, 4.467, 21.744], [9.846, 6.927, 18.032], [10.047, 5.708, 20.104], [2.919, 6.933, 16.02], [10.166, 1.785, 16.562], [8.265, 0.193, 18.07], [8.352, 4.468, 21.745], [8.354, 3.212, 23.327], [10.073, 8.439, 19.514], [10.103, 2.064, 23.752], [3.102, 7.312, 23.75], [4.853, 1.741, 21.937], [10.103, 7.315, 23.752], [7.01, 1.61, 16.298], [1.251, 6.401, 18.448], [8.558, 5.41, 17.866], [8.352, 9.717, 21.74], [8.015, 2.652, 18.978], [10.076, 0.418, 20.117], [4.747, 0.437, 18.154], [3.049, 0.372, 20.088], [8.353, 6.992, 21.936], [3.192, 5.795, 20.083], [6.641, 5.213, 20.108], [6.506, 1.472, 18.233], [1.441, 8.83, 17.382], [5.142, 2.949, 18.459], [9.799, 1.643, 18.56], [6.603, 0.627, 22.227], [2.724, 2.257, 16.657], [2.966, 3.226, 19.86], [10.102, 9.756, 23.693], [1.354, 8.463, 23.324], [4.853, 9.714, 21.743], [1.355, 1.744, 21.937], [8.142, 9.305, 19.612], [1.462, 4.686, 19.565], [4.854, 4.465, 21.742], [6.604, 2.062, 23.753], [6.604, 9.754, 23.699], [4.854, 8.46, 23.326], [10.489, 3.367, 19.181], [8.353, 1.743, 21.936], [3.103, 0.627, 22.228], [3.212, 6.932, 18.097], [1.353, 6.992, 21.935], [4.757, 9.452, 19.576], [10.102, 5.878, 22.228], [4.854, 3.211, 23.326], [5.031, 5.965, 18.157], [8.381, 0.188, 14.2], [4.029, 6.17, 14.088], [7.964, 10.485, 15.991], [1.917, 9.597, 14.982], [2.693, 4.614, 17.696], [2.417, 10.427, 12.431], [0.875, 0.117, 16.358], [6.81, 9.188, 16.09], [5.963, 6.303, 15.551], [1.827, 8.309, 11.871], [6.741, 4.225, 15.028], [1.279, 0.713, 18.231], [5.831, 3.555, 13.26], [4.626, 8.407, 17.708], [3.946, 4.319, 15.325], [1.359, 7.101, 13.837], [9.88, 9.776, 16.151], [10.452, 2.838, 14.976], [1.42, 7.816, 15.604], [10.064, 5.677, 14.133], [10.35, 6.844, 16.009]]}, "structure_after_r2SCAN": {"cell_angstrom": [10.5, 10.5, 29.0], "elements": "O O Si O O O O O O Si Si Si Si O O Si O Si O O O Si Si O O Si O O Si O O O O Si O Si Si O O Si O O O O O O O O Si O O O Si O O O O Si Si Si Si O Si Si O O O O O Si O O Hf O O Hf O Hf Hf O O O Hf Hf O O Hf O Hf O Hf O O O Hf O Hf O O O O O Hf O O O O O O O O O O O O O O O O Hf O O Hf Hf O O O Hf O O Hf Hf O O O Hf O O Hf Hf O Hf Hf Hf O O Gd Ti O O O Ti O O Gd Gd O O O O O O Ti Ti Gd O", "tags": "1100100101001000111011101110101010011110011010010110010101100001001110102121212121212111222222121111122122221112111121111112112222112222122121221111111111111111111111", "positions_angstrom": [[1.05, 4.862, 11.229], [4.549, 8.508, 9.918], [0.344, 5.976, 6.173], [9.718, 9.804, 5.361], [3.092, 4.485, 9.517], [4.152, 6.838, 7.86], [7.251, 0.693, 5.246], [9.291, 3.797, 10.485], [0.529, 8.757, 7.48], [6.913, 0.244, 11.224], [0.458, 9.596, 8.852], [3.5, 6.407, 6.432], [7.551, 6.86, 12.541], [6.832, 5.11, 6.723], [0.654, 3.058, 7.904], [5.507, 4.121, 6.591], [6.869, 0.04, 9.643], [8.844, 9.62, 12.997], [7.926, 5.625, 9.088], [6.113, 8.684, 7.865], [2.278, 6.882, 10.225], [4.049, 3.221, 9.234], [8.163, 4.94, 10.521], [4.323, 5.068, 5.976], [0.744, 1.199, 14.362], [1.287, 10.459, 13.494], [7.536, 5.749, 13.7], [5.189, 3.599, 8.099], [1.336, 2.051, 8.959], [5.562, 2.706, 5.719], [8.425, 8.058, 13.223], [8.28, 10.356, 7.449], [6.883, 1.777, 11.664], [6.818, 10.139, 8.132], [4.544, 0.043, 5.329], [2.556, 5.405, 10.757], [2.466, 3.781, 16.082], [5.71, 9.875, 11.867], [0.258, 8.98, 10.223], [5.759, 1.071, 5.882], [3.595, 9.379, 7.48], [6.259, 7.326, 11.722], [6.773, 4.347, 11.012], [9.48, 6.137, 7.102], [3.458, 5.288, 12.072], [8.721, 3.647, 7.453], [3.735, 7.748, 5.47], [-0.045, 9.593, 13.014], [0.486, 8.895, 5.846], [0.907, 2.322, 10.499], [1.0, 4.08, 15.29], [1.92, 6.02, 6.65], [4.563, 8.34, 8.284], [10.311, 3.35, 12.889], [1.916, 9.595, 5.401], [8.666, 6.147, 11.527], [0.292, 7.362, 5.276], [5.043, 8.436, 11.498], [5.944, 3.113, 11.68], [8.717, 0.44, 5.977], [3.476, 9.358, 5.851], [0.119, 4.393, 5.694], [10.071, 3.192, 6.688], [0.168, 3.526, 11.313], [9.642, 1.796, 5.976], [0.574, 0.648, 8.476], [3.886, 8.03, 12.523], [2.955, 2.044, 8.775], [4.759, 2.765, 10.61], [8.234, 5.179, 7.59], [8.36, 10.094, 11.546], [5.866, 0.78, 7.479], [6.235, 5.755, 21.969], [7.883, 7.95, 17.699], [4.487, 6.868, 21.678], [5.981, 7.42, 17.064], [6.234, 4.382, 23.441], [4.406, 4.479, 19.34], [0.988, 3.091, 23.069], [6.094, 8.244, 19.342], [2.737, 4.382, 23.44], [6.24, 0.26, 19.81], [7.987, 8.341, 23.065], [2.928, 1.682, 18.351], [0.989, 9.596, 21.483], [2.642, 8.269, 19.448], [8.09, 4.399, 19.36], [8.775, 3.807, 14.967], [2.735, 5.755, 21.967], [2.736, 9.632, 23.441], [9.736, 0.508, 21.965], [9.736, 4.384, 23.442], [2.737, 1.941, 23.496], [6.237, 7.191, 23.494], [0.984, 9.428, 19.298], [0.988, 4.346, 21.486], [9.504, 6.804, 17.83], [9.665, 5.617, 19.844], [2.594, 6.835, 15.875], [9.899, 1.743, 16.376], [7.944, 0.131, 17.84], [7.985, 4.346, 21.486], [7.987, 3.091, 23.069], [9.767, 8.329, 19.288], [9.737, 1.943, 23.493], [2.736, 7.19, 23.492], [4.487, 1.62, 21.679], [9.737, 7.194, 23.493], [6.699, 1.555, 16.104], [0.914, 6.282, 18.216], [8.134, 5.338, 17.633], [7.985, 9.596, 21.481], [7.671, 2.553, 18.751], [9.688, 0.298, 19.867], [4.413, 0.353, 17.925], [2.717, 0.263, 19.854], [7.986, 6.87, 21.678], [2.822, 5.69, 19.865], [6.277, 5.095, 19.875], [6.164, 1.38, 18.02], [1.172, 8.774, 17.216], [4.807, 2.843, 18.267], [9.465, 1.566, 18.34], [6.236, 0.505, 21.969], [2.398, 2.189, 16.482], [2.593, 3.121, 19.645], [9.736, 9.634, 23.435], [0.988, 8.341, 23.065], [4.486, 9.593, 21.484], [0.988, 1.622, 21.678], [7.865, 9.232, 19.356], [1.108, 4.582, 19.341], [4.487, 4.344, 21.484], [6.237, 1.941, 23.495], [6.237, 9.632, 23.44], [4.487, 8.339, 23.068], [10.122, 3.296, 18.945], [7.986, 1.622, 21.678], [2.736, 0.505, 21.97], [2.876, 6.848, 17.925], [0.986, 6.871, 21.677], [4.417, 9.362, 19.326], [9.736, 5.756, 21.97], [4.487, 3.09, 23.067], [4.7, 5.926, 18.003], [8.16, 0.127, 14.036], [3.817, 6.13, 14.012], [7.644, 10.42, 15.804], [1.725, 9.571, 14.851], [2.461, 4.541, 17.549], [2.261, 10.39, 12.284], [0.618, 0.085, 16.18], [6.46, 9.144, 15.923], [5.669, 6.27, 15.48], [1.73, 8.215, 11.779], [6.496, 4.168, 15.011], [0.95, 0.651, 18.061], [5.64, 3.519, 13.194], [4.255, 8.335, 17.493], [3.718, 4.221, 15.2], [1.152, 7.05, 13.684], [9.615, 9.74, 15.976], [10.241, 2.801, 14.818], [1.136, 7.78, 15.447], [9.846, 5.616, 13.916], [10.066, 6.8, 15.833]]}, "run_times": ["melt and quench of 2 cells with the learned potential PET-MAD, 64 runs (166 atoms): 3,699 to 5,642 s each on 4 vCPUs (AMD EPYC).", "r²SCAN relaxation in VASP, 128 runs (166 atoms): 1,316 to 18,866 s each on 16 vCPUs (AMD EPYC, Intel Xeon).", "HSE06 single point in VASP, 4 runs (166 atoms): 1,279 to 2,992 s each on 16 vCPUs (AMD EPYC, Intel Xeon)."]}